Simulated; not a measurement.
{"formula": "DyNi(SO4)(OH)3", "space_group": "Pnma", "property": "Bader charges", "method": {"name": "r²SCAN+U (U = 2.4 eV on Ni), with Bader's analysis of the density", "program": "our DFT code", "known_error": "In our tests on ten compounds of lanthanides with 4f in the core, our DFT code's charge on the lanthanide was 0.03 to 0.08 e higher than VASP's, and no other element's differed by more."}, "notes": ["Sites are numbered by element in the order of the structure's list, and are given only where an element's atoms differ by 0.05 e or more.", "A Bader charge is not an oxidation state: in a salt it's usually smaller, and in an alloy it also counts how the atoms share the space.", "Our own script averages the atoms' charges, and gives any maximum of the density on a bond between two like atoms of a non-metal or metalloid to those atoms.", "The remaining notes are on the crystal's structure and ground state.", "Dy is calculated as trivalent, with its 4f electrons held in the core, so their moment and levels are left out. Its PAW file is pslibrary's, regenerated with an added f projector that was set by agreement with VASP.", "In our tests on oxides of divalent Mn or Ni, the gap in r²SCAN with a U was mostly too narrow, by up to 1.8 eV.", "r²SCAN+U can choose the wrong magnetic order, or give one to a crystal that really has none."], "caution": "The crystal's structure or ground state is in some doubt; see the notes after the results.", "values": {"mean_charges_e": {"Dy": 2.31, "Ni": 1.38, "H": 0.61, "S": 4.09, "O": -1.37}, "charges_of_unlike_sites_e": {"O1": -1.44, "O2": -1.29, "O3": -1.42, "O4": -1.31, "O5": -1.43}, "mean_basin_volumes_Å3": {"Dy": 13.3, "Ni": 8.8, "H": 1.9, "S": 3.5, "O": 14.0}}, "structure": {"cell": {"a": 6.951, "b": 7.236, "c": 10.291}, "sites": [["Dy", "4c", 0.2395, 0.25, 0.197], ["Ni", "4a", 0, 0, 0], ["H", "4c", 0.2301, 0.25, 0.9256], ["H", "8d", 0.0231, 0.0486, 0.7623], ["S", "4c", 0.1199, 0.25, 0.5544], ["O", "4c", 0.0511, 0.25, 0.4171], ["O", "4c", 0.127, 0.25, 0.9896], ["O", "4c", 0.4595, 0.25, 0.8527], ["O", "8d", 0.0466, 0.5667, 0.8079], ["O", "8d", 0.2368, 0.0816, 0.5762]], "relaxed_in": "r²SCAN+U (U = 2.4 eV on Ni)", "starting_structure": "a measured one from the Crystallography Open Database"}, "ground_state": {"method": "r²SCAN+U", "program": "our DFT code", "energy_above_hull_meV_per_atom": 0, "magnetic_order_without_4f_moments": "antiferromagnetic"}, "notes_on_the_results": {"notes": ["The remaining notes are on the crystal's structure and ground state.", "Learned potentials relaxed some other structures of this formula and put them higher, and DFT didn't calculate them, so one may still be lower."]}, "run_times": {"this_property": ["Our DFT code, r²SCAN+U single point with Bader charges (52 atoms, 90 k-points, spin-polarised): 2.6 min on 16 vCPUs (AMD EPYC)."]}}